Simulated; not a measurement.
{"formula": "RbMn2PuBr8", "space_group": "P-3", "property": "magnetic ground state among collinear orders", "method": {"name": "r²SCAN+U (U = 1.7 eV on Mn and 1 eV on Pu)", "program": "dft", "known_error": "On oxides and halides with a U in our tests, it told rightly whether a magnet has a net moment or is an antiferromagnet in 158 of 184, missed measured ordered moments by 0.3 μB on average, and gave an order to 10 of 11 that really have none."}, "notes": ["The moments are spins alone, and a site's is that within a sphere whose radius is about 0.4 of its atom's shortest bond.", "A label such as Br1 counts that element's sites, in the structure's order.", "The values with spin–orbit coupling rest on a further run, with no atom moved and the spins started along c. All the others leave it out. A small change in an actinide's spin doesn't show that the coupling matters little.", "The moments on plutonium are the spins alone, without the orbital moment, which opposes the spin and is usually as large or larger. The real moments on plutonium, and their order, may be quite different, or they may vanish. With five 5f electrons plutonium's real moment is about 1 μB at most, and with six it is zero, so a larger spin here doesn't mean a larger real moment.", "In our tests on five chlorides and bromides, the gap in r²SCAN with a U was up to 1.5 eV too narrow."], "caution": "Some of these results are doubtful; see the notes after them.", "structure": {"cell": {"a": 6.924, "c": 10.202}, "sites": [["Rb", "1a", 0, 0, 0], ["Mn", "2d", "1/3", "2/3", 0.2414], ["Pu", "1b", 0, 0, 0.5], ["Br", "2d", "1/3", "2/3", 0.0033], ["Br", "6g", 0.0147, 0.3355, 0.6746]], "relaxed_in": "r²SCAN+U (U = 1.7 eV on Mn and 1 eV on Pu)", "starting_structure": "a calculated one from the Alexandria database"}, "values": {"magnetic_order": "ferromagnetic", "kind_of_order_is_decided_in_this_method": false, "net_moment_μB_per_formula_unit": 15.0, "magnetisation_T": 0.41, "site_moments_μB": {"Mn": 4.37, "Pu": 4.85, "Br1": 0.03}, "with_spin_orbit": {"sizes_of_spin_moments_μB": {"Mn": 4.37, "Pu": 4.68}, "net_spin_moment_μB_per_formula_unit": 14.85}, "without_it_on_the_same_k_points": {"sizes_of_spin_moments_μB": {"Mn": 4.37, "Pu": 4.85}, "net_spin_moment_μB_per_formula_unit": 15.0}, "list_of_orders": [{"order": "parallel spins", "energy_meV_per_magnetic_atom": 0}, {"order": "spins opposed in none of the Mn–Pu pairs at 4.78 Å, none at 4.81 Å and all of the Mn–Mn pairs at 6.34 Å", "energy_meV_per_magnetic_atom": 0.4}, {"order": "spins opposed in none of the Mn–Pu pairs at 4.78 Å, all at 4.81 Å and 1/3 of the Mn–Mn pairs at 6.34 Å", "energy_meV_per_magnetic_atom": 3.1}, {"order": "spins opposed in all of the Mn–Pu pairs at 4.78 Å, none at 4.81 Å and 1/3 of the Mn–Mn pairs at 6.34 Å", "energy_meV_per_magnetic_atom": 8.3}, {"order": "Mn opposed to Pu (spins opposed in all of the Mn–Pu pairs at 4.78 Å, all at 4.81 Å and none of the Mn–Mn pairs at 6.34 Å)", "energy_meV_per_magnetic_atom": 11.1}]}, "ground_state": {"method": "r²SCAN+U", "program": "dft", "energy_above_hull_meV_per_atom": 75}, "notes_on_the_results": {"notes": ["By their coarse meshes of k-points, the list's energies can be several meV off.", "The magnetic order is undecided, since the lowest states are too close to rank with confidence. One of them has opposed spins and no net moment, and the values are for another.", "This is the lowest state found from 18 collinear starts. The list's distances and energies, per Mn or Pu atom, are from rougher runs with fewer k-points, on the structure relaxed from parallel spins. With the full k-points, and relaxed only where that promised a gain, the best other state lies 0.3 meV per Mn or Pu atom higher. The gap depends on the order: in r²SCAN+U and on the same k-points, another state, with opposed spins and no net moment, has a gap that is 0.07 eV wider. The list leaves out further states, from +3.1 up.", "An order of the f orbitals strains the crystal by up to 0.4% and shifts atoms by up to 0.02 Å, which is averaged out in the structure that is given.", "The electrons with a U may settle in several states, and this is the lowest that a search found in this cell. The orbitals with a U have less symmetry than the starting structure, and the atoms were free to follow."]}}